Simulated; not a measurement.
{"formula": "K4MnMo3O12", "space_group": "P-1", "property": "refractive index and optical absorption", "method": {"name": "r²SCAN+U by independent particles, moved to HSE06's gap, without excitons, local fields, phonons or spin–orbit coupling", "program": "dft", "known_error": "We have no test on magnets, and in our tests on 54 other crystals with direct gaps over 1.2 eV, it missed the refractive index measured below the gap by 3% on average."}, "notes": ["In a magnet one shift for all transitions is crude, and those within an ion's own shell, which colour many such crystals, are missing.", "The onsets share the error of HSE06's gap. In our tests on 44 magnetic insulators of 3d metals, HSE06 missed the measured gap, mostly an edge of absorption, by 0.7 eV on average, and was usually too wide.", "Coordinates of k are in the reciprocal axes of the conventional cell.", "The remaining notes are on the crystal's structure and ground state.", "In our tests on oxides of divalent Mn or Ni, the gap in r²SCAN with a U was mostly too narrow, by up to 1.8 eV.", "r²SCAN+U can choose the wrong magnetic order, or give one to a crystal that really has none."], "values": {"refractive_index_at_long_wavelengths": 1.81, "electronic_permittivity": 3.26, "refractive_index_at_589_nm": 1.85, "refractive_index_at_589_nm_by_polarisation": {"at 45° from b": 1.84, "at 52° from c": 1.85, "at 50° from a": 1.86}, "birefringence_at_long_wavelengths": 0.012, "birefringence_at_589_nm": 0.015, "abbe_number": 26, "onset_of_direct_absorption_at_1_per_μm_eV": 3.92, "onset_above_band_gap_eV": 0.0, "onset_of_direct_absorption_at_10_per_μm_eV": 4.08, "direct_absorption_at_589_nm_per_μm": 0, "efficiency_of_an_ideal_solar_cell_0.5_μm_thick_by_direct_absorption_percent": 0.1}, "structure": {"cell": {"a": 7.748, "b": 9.913, "c": 10.065, "alpha": 92.92, "beta": 106.54, "gamma": 105.44}, "sites": [["K", "1a", 0, 0, 0], ["K", "1d", 0.5, 0, 0], ["K", "2i", 0.1445, 0.5663, 0.8838], ["K", "2i", 0.2474, 0.5261, 0.4732], ["K", "2i", 0.2761, 0.2371, 0.7766], ["Mn", "2i", 0.3476, 0.1214, 0.4504], ["Mo", "2i", 0.1189, 0.8487, 0.6112], ["Mo", "2i", 0.2571, 0.8084, 0.2479], ["Mo", "2i", 0.3804, 0.3608, 0.1869], ["O", "2i", 0.0531, 0.6912, 0.2658], ["O", "2i", 0.1074, 0.1482, 0.4967], ["O", "2i", 0.104, 0.6713, 0.6311], ["O", "2i", 0.1757, 0.9461, 0.7767], ["O", "2i", 0.201, 0.4413, 0.1327], ["O", "2i", 0.2483, 0.9867, 0.2651], ["O", "2i", 0.2643, 0.7824, 0.0767], ["O", "2i", 0.3031, 0.9175, 0.5361], ["O", "2i", 0.3436, 0.2175, 0.0593], ["O", "2i", 0.387, 0.3084, 0.3568], ["O", "2i", 0.4032, 0.5117, 0.7904], ["O", "2i", 0.4623, 0.7739, 0.3599]], "relaxed_in": "r²SCAN+U (U = 1.7 eV on Mn and 2.7 eV on Mo)", "starting_structure": "a calculated one from the Materials Project"}, "ground_state": {"method": "r²SCAN+U", "program": "dft", "energy_above_hull_meV_per_atom": 0, "magnetic_order": "antiferromagnetic"}, "notes_on_the_results": {"notes": ["Every transition is moved up by 0.92 eV, which makes the least direct gap 3.92 eV, as in HSE06. That is also its band gap.", "The transition across r²SCAN+U's least direct gap, at the zone-boundary point k = (0, 0.5, −0.5), is weak: its Kane energy 2|p|²/m is 0.10 eV, as a mean over polarisations. The first transition at that point whose mean Kane energy is 1 eV or more lies 2.06 eV higher.", "Some polarisation reaches 1 per μm at 3.92 eV, and at 4.03 eV all of them do, a spread of 0.11 eV. The first polarisation lies at 9° from a and the last at 38° from b, 76° apart.", "Up to 11 eV, the mean ε₂, smoothed by 0.1 eV, has peaks of 0.71 at 4.1 eV, 0.54 at 4.9 eV, 5.8 at 6.2 eV and 4.4 at 9.2 eV."]}, "run_times": {"this_property": ["HSE06 single point with band energies (40 atoms, 12 k-points, bands at 6 k-points, spin-polarised): 94 s on 32 vCPUs (AMD EPYC).", "r²SCAN+U single point with independent-particle optics (40 atoms, 60 k-points, 345 bands, k·p interpolation between the k-points, spin-polarised): 7.4 min on 16 vCPUs (AMD EPYC).", "r²SCAN+U single point with independent-particle optics (40 atoms, 60 k-points, 1 k-point for the optics, 108 empty bands, spin-polarised): 4.5 min on 16 vCPUs (AMD EPYC).", "Together these used 4.0 vCPU-hours."]}}